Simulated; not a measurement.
{"step": "Rh(C2H4)2(acac)* → Rh(CH3C(O)CHC(CH2)O)(C2H4)2* + H*", "covered_by": "acac*, 2 in the cell, or 1.3 a nm²", "abbreviations": {"acac": "acetylacetonate, C5H7O2"}, "face": "Rh(111)", "about": "Part of a network of reactions for the thermal atomic layer deposition of Rh on itself. The slab was cut from the crystal at rev-vdW-DF2's lattice (a = 3.811 Å), and is 6.6 Å thick, with its lowest 50% of atoms held. In rev-vdW-DF2's tests of this slab with Cl, CO and an adatom, a finer k-mesh than the energies' moved an energy of adsorption by up to 0.01 eV (0.6%), a wider cell (where the site was the same) by 0.04 eV (2.1%), and more held layers by 0.06 eV (3.0%), where the percentages are of those energies' mean size. The clean slab has no moment in rev-vdW-DF2, but r²SCAN+rVV10 has a magnetic state that is 3 meV an atom lower, which isn't used.", "method": "Plane-wave PAW DFT in our DFT code. rev-vdW-DF2 made the structures and vibrations, from starts that learned potentials proposed, and r²SCAN+rVV10, optB88-vdW and RPBE are single points on those structures. optB88-vdW is close kin to rev-vdW-DF2, so their agreement shows little. RPBE has no dispersion, so it binds large fragments too weakly, to the slab and to each other. A star marks what is adsorbed. Energies are electronic, with no zero-point energy unless they say so. PET-MAD ran with D3 dispersion. The slab is Rh100, with its lowest 50 atoms held, in a cell of 1.57 nm² by 25 Å, with a dipole correction. Its k-mesh is 2×2 shifted for structures and 3×3 for energies, which are extrapolated from a Gaussian smearing of 0.2 eV. Each energy had a search for lower electronic states. rev-vdW-DF2's also tested for a magnet, and the other methods have spin only where it found one. In a bond or a structure the slab's atoms are marked (s) and the layer's (l), and z is from the slab's highest atom under the layer alone. Atoms count as bonded within 1.22 times the sum of their covalent radii plus 0.1 Å, and hollows of different stacking aren't told apart. Wavenumbers are with the slab held still, so by the reduced mass the stretch of a bond to one of its atoms is too low, by up to about half where that atom is much the lighter. The layer is held still too, so the stretch of a heavy atom's bond to one of its light atoms can be several times too low. The layer's copies are spectators, and whatever the equation names is added to them. Every structure has that same count, which stay whole on the slab but are arranged anew, and its energy is taken against the layer alone, as its own search arranged it, which needn't be the lowest way. What is added can squeeze the spectators into the rest of a small cell, which can cost more than on a wide face at this coverage. Only a metal atom that is added, bare or in a complex, may bond to spectators, and not if one of its ligands is their like. Any other bond to one counts as another species, and so as another step. Whether such a layer would form, or last at a process's temperature, isn't tested here. Each reactant and product is at its lowest found, in a cell of its own with the whole layer. But Rh(C2H4)2(acac)* was sought by landing the free molecule, so a lower form may lie behind a barrier. A path may pass through such a form, and the values still count from the given one.", "the_layer_alone_in_rev-vdW-DF2": {"copies_by_their_bonds": {"C to 1 Rh (×3); O to 1 Rh; O to 2 Rh": 2}}, "search": "The learned potential PET-MAD began 18 scans and 40 guesses with the bonds half made, tried tops in 64 further arrangements of the spectators, and refined the lowest. DFT tried 3 of its lowest paths, and a lower one may exist. Moves between sites, of the spectators too, are taken to be faster than the step.", "known_errors": ["Against 15 barriers of small molecules on Ru, Rh, Ir and NiAl, derived from measurements (three are those of functionals that match molecular beams, one of them RPBE), the mean absolute error was 0.41 eV (46% of the mean size) in rev-vdW-DF2, 0.50 (55%) in r²SCAN+rVV10, 0.35 (39%) in optB88-vdW and 0.16 (18%) in RPBE. On average rev-vdW-DF2 put the 7 from the gas 0.56 eV (77%) too low, the 5 splittings on the surface 0.29 eV (31%) too low and the 3 recombinations 0.28 eV (22%) too high. In rev-vdW-DF2, 29 differences between them of over 0.2 eV (0.87 on average) were 58% off, and 86% had the right sign. So rev-vdW-DF2 missed our pass mark (0.2 eV and 25%, with differences under 50% off and 85% right in sign). RPBE met it. Trends between faces are barely tested. No measured case had a halogen, a precursor or a large ligand, or was on Mo or a silicide.", "In all 26 whole reactions that were checked against tabulated enthalpies (of metal halides, carbonyls and RuO₄), all four methods put the way from the gaseous precursor to the film too far uphill, by a mean 1.6 to 1.9 eV a molecule (47% to 57% of the mean size). Their spread doesn't show this error, and how it's shared among the steps is unknown.", "That check is of clean faces. Among spectators only two values were checked, water's binding among O on Ru and CO's barrier to burning among O on Rh (with 0.44 of a layer, against the measured 0.5), and the mean absolute error was 0.18 eV (20% of the mean size) in rev-vdW-DF2, 0.33 (37%) in r²SCAN+rVV10, 0.18 (21%) in optB88-vdW and 0.27 (30%) in RPBE. These are too few for a pass.", "A lower arrangement may exist. A fragment that is no step's reactant has seldom had such a start.", "Of 161 random states and tops on covered faces, a search twice as long from another seed found one lower by over 0.1 eV for 29 (18%), by 1.12 eV at most, and only a higher one for 25. It found one for 1 of the 2 that had none.", "In 14 random cases with no spin in the narrower cells, VASP's r²SCAN+rVV10 gave the saddles' heights over their two ends within 0.008 eV of this program's on average (1.0% of their mean size), and 0.04 eV at worst."], "outcome": "The top is a saddle that was converged on DFT's forces, with a negative curvature along its mode. DFT relaxations from its two sides gave the structures before and after it. Those could stop at 0.05 eV/Å, so either may be a shelf and no true minimum.", "top_above_the_reactants_eV": {"covered": {"rev-vdW-DF2": 0.55, "r²SCAN+rVV10": 0.49, "optB88-vdW": 0.63, "RPBE": 0.63, "range": "0.14 eV, 24% of their mean size (0.14 eV without RPBE)"}, "clean": {"rev-vdW-DF2": 0.45, "r²SCAN+rVV10": 0.39, "optB88-vdW": 0.54, "RPBE": 0.55}}, "top_above_the_free_molecule_eV": {"covered": {"rev-vdW-DF2": -1.75, "r²SCAN+rVV10": -2.46, "optB88-vdW": -1.79, "RPBE": 1.69, "range": "4.15 eV, 216% of their mean size (0.71 eV without RPBE)", "signs": "differ, but only by RPBE's"}, "clean": {"rev-vdW-DF2": -2.02, "r²SCAN+rVV10": -2.73, "optB88-vdW": -1.94, "RPBE": 1.02}}, "rise_of_the_top_from_the_clean_face_eV": {"rev-vdW-DF2": 0.26, "r²SCAN+rVV10": 0.26, "optB88-vdW": 0.15, "RPBE": 0.67, "range": "0.52 eV, 155% of their mean size (0.11 eV without RPBE)", "signs": "agree"}, "rates": {"about": "By transition-state theory, at kT/h over the highest in free energy of the top and the two sides, with no tunnelling, diffusion or count of equivalent paths. Where two fragments meet, a constant is per site, and is to be multiplied by both coverages. The adsorbate's atoms vibrate harmonically on a rigid slab, with imaginary modes and those under 50 cm⁻¹ raised to that, which understates the entropy of what is loosely bound. They leave out the layer's own vibrations and the entropy of its arrangements. The products apart have no energy here, so no rise to them is counted.", "°C": [200, 300, 400], "forward": {"rev-vdW-DF2_zero_point_change_to_the_top_eV": -0.13, "rev-vdW-DF2_prefactor_over_the_top_at_300_°C_per_s": "5.1e+12", "log10_rate_constant_per_s": {"rev-vdW-DF2": [8.3, 9.1, 9.7], "r²SCAN+rVV10": [8.9, 9.6, 10.1], "optB88-vdW": [7.4, 8.4, 9.1], "RPBE": [7.4, 8.4, 9.0], "range": [1.5, 1.2, 1.1], "range_without_RPBE": [1.5, 1.2, 1.0]}}, "from_the_gas": {"about": "Of an ideal gas that is trapped at every collision, and then either leaves or takes this step, on 15 sites a nm². It assumes a free way to where the path begins, which may be a ready hole in the layer, so the real chance may be orders of magnitude lower.", "collisions_per_site_and_s_at_10_Pa": [5000.0, 4600.0, 4200.0], "log10_chance_per_collision_if_the_way_in_is_free": {"rev-vdW-DF2": [0.0, 0.0, 0.0], "r²SCAN+rVV10": [0.0, 0.0, 0.0], "optB88-vdW": [0.0, 0.0, 0.0], "RPBE": [-24.3, -21.3, -19.2], "range": [24.3, 21.3, 19.2], "range_without_RPBE": [0.0, 0.0, 0.0]}}}, "in_rev-vdW-DF2": {"apart": {"Rh(C2H4)2(acac)*": "Rh to 2 Rh; C to 1 Rh (×3); O to 1 Rh (×2)", "H*": "H to 3 Rh"}, "along_the_path": {"before": {"eV_against_the_top_on_the_structures_mesh": -0.54, "parting_C14–H17_Å": 1.1, "bonded": "Rh to 2 Rh; C to 1 Rh (×3); O to 1 Rh (×2)"}, "top": {"eV_against_the_top_on_the_structures_mesh": 0.0, "parting_C14–H17_Å": 1.44, "bonded": "Rh to 2 Rh; C to 1 Rh (×4); H to 1 Rh; O to 1 Rh (×2)"}, "after": {"eV_against_the_top_on_the_structures_mesh": -0.31, "parting_C14–H17_Å": 2.16, "bonded": "Rh to 1 Rh; C to 1 Rh (×4); H to 3 Rh; O to 1 Rh (×2)"}}, "at_the_top": {"bonds_to_the_slab_Å": {"Rh1–Rh(s)": [3.05, 3.08], "C14–Rh(s)": [2.26], "H17–Rh(s)": [1.71], "C18–Rh(s)": [2.23], "O19–Rh(s)": [2.15], "C20–Rh(s)": [2.15], "C22–Rh(s)": [2.25], "O27–Rh(s)": [2.14]}, "own_bonds_Å": {"Rh1–C2": 2.12, "Rh1–C5": 2.14, "C2–C5": 1.4, "Rh1–C8": 2.12, "Rh1–C11": 2.12, "C8–C11": 1.41, "C14–C18": 1.45, "Rh1–O19": 2.1, "C18–O19": 1.35, "C18–C20": 1.46, "C20–C22": 1.43, "C22–C23": 1.51, "Rh1–O27": 2.08, "C22–O27": 1.36}, "bader_charge_e": -0.28, "bader_charges_e": {"Rh1": 0.67, "C2": -0.07, "C5": -0.1, "C8": -0.07, "C11": -0.09, "C14": -0.09, "C18": 0.53, "O19": -1.04, "C20": -0.09, "C22": 0.52, "C23": 0.02, "O27": -1.03}, "work_function_eV": {"the_layer_alone": 4.63, "with_it": 3.97}, "wavenumbers_cm-1": "769i 47 64 67 88 96 126 129 144 159 185 217 240 253 259 281 300 314 364 382 389 400 411 420 429 463 488 508 549 610 665 688 722 791 797 818 871 880 891 905 910 924 949 953 984 990 995 1050 1081 1117 1173 1180 1208 1215 1232 1270 1284 1337 1387 1394 1402 1404 1409 1451 1466 1479 1593 2862 2894 2931 2951 3002 3011 3014 3021 3047 3074 3080 3100 3101 3107", "to_the_nearest_spectators_Å": ["H15–O(l) 2.18", "H16–O(l) 2.26"], "structure_Å": "Rh1 0.00 0.00 2.56; C2 1.32 0.90 3.96; H3 1.40 0.34 4.89; H4 0.99 1.94 4.06; C5 2.06 0.51 2.83; H6 2.34 1.27 2.08; H7 2.72 -0.36 2.84; C8 -0.34 -1.48 4.04; H9 0.16 -1.27 4.99; H10 -1.42 -1.62 4.10; C11 0.37 -2.05 2.96; H12 -0.16 -2.66 2.22; H13 1.44 -2.27 3.05; C14 -1.53 4.00 2.21; H15 -0.59 4.42 2.56; H16 -2.43 4.37 2.71; H17 -1.70 4.94 1.13; C18 -1.52 2.59 1.93; O19 -0.32 1.96 1.89; C20 -2.76 1.83 2.03; H21 -3.61 2.40 2.41; C22 -2.93 0.41 2.02; C23 -4.15 -0.16 2.70; H24 -3.92 -0.32 3.77; H25 -5.03 0.50 2.61; H26 -4.39 -1.14 2.26; O27 -1.93 -0.51 1.95; Rh(s) 0.99 -0.98 -0.15; Rh(s) -0.31 1.37 -0.18; Rh(s) -1.71 3.67 -0.01; Rh(s) -3.15 1.32 -0.02; Rh(s) -1.73 -0.98 -0.13; O(l) 0.03 6.41 1.91; O(l) -4.47 4.49 1.75"}}, "notes": ["In RPBE the reactant lies above the free molecule at this structure, so barriers and rates from that state mean little there."], "doubts": ["The barrier to getting through the layer from the gas has no estimate here, and may be what limits this step.", "Some of these results are doubtful; see the notes after them."], "notes_on_the_results": {"doubts": ["On PET-MAD 12 of 112 starts of Rh(C2H4)2(acac)* on the clean face broke up, so it may split as it lands. Its state is only the lowest that stayed whole."]}, "run_times": ["a search for a fragment's layers with the learned potential PET-MAD (226 atoms): 5,466 s on 16 vCPUs (AMD EPYC).", "anneals by molecular dynamics, and relaxations with a learned potential, and not DFT (128 atoms): 128 s on one shared H100.", "relaxations with a learned potential, and not DFT (128 atoms): 2 s on one shared H100.", "rev-vdW-DF2 relaxation of a slab in our DFT code, 4 runs (128 atoms): 183 to 239 s each on 16 vCPUs (AMD EPYC).", "rev-vdW-DF2 single point on a slab in our DFT code, with a search for lower electronic states, 4 runs (128 to 155 atoms): 55 to 2,034 s each on 16 vCPUs (AMD EPYC, Intel Xeon).", "a search for a fragment's poses with the learned potential PET-MAD (127 atoms): 2,050 s on 16 vCPUs (AMD EPYC).", "a search for a step's saddles with the learned potential PET-MAD, 2 runs (127 to 155 atoms): 1,677 to 1,948 s each on 16 vCPUs (AMD EPYC).", "a search for a fragment's poses among spectators with the learned potential PET-MAD (155 atoms): 2,870 s on 16 vCPUs (Intel Xeon).", "rev-vdW-DF2 search for a saddle and its ends in our DFT code, with the learned potential PET-MAD choosing the steps (155 atoms): 1,861 s on 16 vCPUs (AMD EPYC).", "r²SCAN+rVV10 single point on a slab in our DFT code, with a search for lower electronic states, 2 runs (128 to 155 atoms): 434 to 613 s each on 16 vCPUs (AMD EPYC, Intel Xeon).", "optB88-vdW single point on a slab in our DFT code, with a search for lower electronic states, 2 runs (128 to 155 atoms): 114 to 129 s each on 16 vCPUs (AMD EPYC).", "RPBE single point on a slab in our DFT code, with a search for lower electronic states, 2 runs (128 to 155 atoms): 96 to 170 s each on 16 vCPUs (AMD EPYC, Intel Xeon).", "rev-vdW-DF2 force constants of an adsorbate by finite differences in our DFT code, 5 runs (155 atoms): 1,168 to 1,740 s each on 16 vCPUs (AMD EPYC, Intel Xeon)."]}